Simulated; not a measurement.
{"formula": "La(CN2)F", "space_group": "P2_1/m", "property": "infrared spectrum", "method": {"name": "r²SCAN, from the harmonic vibrations at Γ and the Born charges", "program": "dft", "known_error": "In our tests of r²SCAN on 200 measured infrared and Raman lines of 41 crystals, half of the frequencies were within 1.6% and nine in ten within 7%, soft ones worst, but no intensity was compared with a measurement."}, "notes": ["By symmetry, the optical modes are 10Ag + 5Bg, seen in Raman spectra alone; and 4Au + 8Bu, seen in infrared spectra alone.", "Only a few kinds of bond are examined in naming a mode's motion, so it may also stretch others.", "The lines are at their harmonic, transverse frequencies. Stability away from Γ wasn't calculated. Intensities are areas, averaged over directions and for a mole of the formula as it's written. A relative one has the largest as 100, and is null where symmetry forbids the line. Brackets give the direction of the field that is absorbed. Only the main shares of the kinetic energy are given.", "The remaining notes are on the crystal's structure and ground state.", "The gap in r²SCAN is typically 20 to 30% too narrow, by our tests."], "values": {"infrared_active_lines": 12, "strongest_line_cm-1": 2038, "its_intensity_km_per_mol": 4253, "total_intensity_km_per_mol": 5840, "highest_polar_longitudinal_frequency_cm-1": 2182, "lines": [{"frequency_cm-1": 103, "symmetry": "Bg", "relative_intensity": null, "raman_active": true, "kinetic_energy": "La 97%"}, {"frequency_cm-1": 109, "symmetry": "Ag", "relative_intensity": null, "raman_active": true, "kinetic_energy": "La 90%"}, {"frequency_cm-1": 154, "symmetry": "Ag", "relative_intensity": null, "raman_active": true, "kinetic_energy": "La 54%, N 37%"}, {"frequency_cm-1": 163, "symmetry": "Au (∥ b)", "relative_intensity": 6, "raman_active": false, "kinetic_energy": "N 61%, La 20%, C 19%", "motion": "shifts CN₂ groups"}, {"frequency_cm-1": 168, "symmetry": "Bu (⊥ b)", "relative_intensity": 7, "raman_active": false, "kinetic_energy": "N 40%, La 28%, F 18%", "motion": "stretches La–N"}, {"frequency_cm-1": 178, "symmetry": "Ag", "relative_intensity": null, "raman_active": true, "kinetic_energy": "La 40%, F 29%, N 28%"}, {"frequency_cm-1": 206, "symmetry": "Bg", "relative_intensity": null, "raman_active": true, "kinetic_energy": "N 74%, C 24%", "motion": "shifts CN₂ groups"}, {"frequency_cm-1": 218, "symmetry": "Ag", "relative_intensity": null, "raman_active": true, "kinetic_energy": "N 44%, F 26%, C 18%", "motion": "shifts CN₂ groups"}, {"frequency_cm-1": 220, "symmetry": "Bu (⊥ b)", "relative_intensity": 12, "raman_active": false, "kinetic_energy": "N 57%, La 22%, C 16%", "motion": "shifts CN₂ groups"}, {"frequency_cm-1": 233, "symmetry": "Au (∥ b)", "relative_intensity": 4, "raman_active": false, "kinetic_energy": "F 66%, N 24%", "motion": "stretches La–F"}, {"frequency_cm-1": 244, "symmetry": "Ag", "relative_intensity": null, "raman_active": true, "kinetic_energy": "N 44%, F 34%, C 20%", "motion": "shifts CN₂ groups"}, {"frequency_cm-1": 263, "symmetry": "Bu (⊥ b)", "relative_intensity": 2, "raman_active": false, "kinetic_energy": "F 63%, N 27%"}, {"frequency_cm-1": 267, "symmetry": "Bg", "relative_intensity": null, "raman_active": true, "kinetic_energy": "N 83%", "motion": "turns CN₂ groups"}, {"frequency_cm-1": 279, "symmetry": "Bu (⊥ b)", "relative_intensity": 4, "raman_active": false, "kinetic_energy": "F 58%, N 32%", "motion": "stretches La–F"}, {"frequency_cm-1": 297, "symmetry": "Au (∥ b)", "relative_intensity": 0, "raman_active": false, "kinetic_energy": "N 69%, F 24%", "motion": "turns CN₂ groups"}, {"frequency_cm-1": 327, "symmetry": "Ag", "relative_intensity": null, "raman_active": true, "kinetic_energy": "N 57%, F 29%", "motion": "stretches La–N"}, {"frequency_cm-1": 336, "symmetry": "Ag", "relative_intensity": null, "raman_active": true, "kinetic_energy": "F 77%, N 21%", "motion": "stretches La–F"}, {"frequency_cm-1": 354, "symmetry": "Bg", "relative_intensity": null, "raman_active": true, "kinetic_energy": "F 89%", "motion": "stretches La–F"}, {"frequency_cm-1": 414, "symmetry": "Bu (⊥ b)", "relative_intensity": 0, "raman_active": false, "kinetic_energy": "N 56%, F 38%", "motion": "stretches La–N and La–F"}, {"frequency_cm-1": 665, "symmetry": "Au (∥ b)", "relative_intensity": 2, "raman_active": false, "kinetic_energy": "C 68%, N 32%", "motion": "bends CN₂ groups"}, {"frequency_cm-1": 673, "symmetry": "Bg", "relative_intensity": null, "raman_active": true, "kinetic_energy": "C 68%, N 32%", "motion": "bends CN₂ groups"}, {"frequency_cm-1": 677, "symmetry": "Bu (⊥ b)", "relative_intensity": 2, "raman_active": false, "kinetic_energy": "C 68%, N 32%", "motion": "bends CN₂ groups"}, {"frequency_cm-1": 692, "symmetry": "Ag", "relative_intensity": null, "raman_active": true, "kinetic_energy": "C 68%, N 32%", "motion": "bends CN₂ groups"}, {"frequency_cm-1": 1315, "symmetry": "Bu (⊥ b)", "relative_intensity": 0, "raman_active": false, "kinetic_energy": "N 100%", "motion": "stretches C–N symmetrically"}, {"frequency_cm-1": 1320, "symmetry": "Ag", "relative_intensity": null, "raman_active": true, "kinetic_energy": "N 100%", "motion": "stretches C–N symmetrically"}, {"frequency_cm-1": 2027, "symmetry": "Ag", "relative_intensity": null, "raman_active": true, "kinetic_energy": "C 71%, N 28%", "motion": "stretches C–N antisymmetrically"}, {"frequency_cm-1": 2038, "symmetry": "Bu (⊥ b)", "relative_intensity": 100, "raman_active": false, "kinetic_energy": "C 73%, N 27%", "motion": "stretches C–N antisymmetrically"}]}, "structure": {"cell": {"a": 5.4, "b": 3.984, "c": 6.476, "beta": 104.59}, "sites": [["La", "2e", 0.1846, 0.25, 0.2976], ["C", "2e", 0.3377, 0.25, 0.8173], ["N", "2e", 0.1526, 0.25, 0.8951], ["N", "2e", 0.5126, 0.25, 0.7278], ["F", "2e", 0.84, 0.25, 0.4739]], "relaxed_in": "r²SCAN", "starting_structure": "a calculated one from the Alexandria database"}, "ground_state": {"method": "r²SCAN", "program": "dft", "energy_above_hull_meV_per_atom": 0, "magnetic_order": "none"}, "notes_on_the_results": {"notes": ["The Born charges, as means over directions and each element's atoms, are 4.32 for La, 1.69 for C, −2.26 for N and −1.48 for F. A line's dipole needn't follow from the mean Born charges, since their principal values run from −0.07 to 5.19 for C, from −4.24 to −1.15 for N and from −1.90 to −0.98 for F."]}, "run_times": {"this_property": ["r²SCAN DFPT Γ-point phonons, permittivity and Born charges with their ground state (10 atoms, 72 k-points, further k-points of its own for the field's response): 17 s on 16 vCPUs (Intel Xeon)."]}}